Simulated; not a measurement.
{"formula": "LiAsF6·3H2O", "space_group": "P6_3mc", "property": "lattice thermal conductivity", "of": {"temperature_K": 300}, "method": {"name": "the phonons' Boltzmann equation with three-phonon, four-phonon and isotope scattering, and wave-like tunnelling between branches, on forces from r²SCAN+rVV10", "program": "The DFT code, phono3py 4.13 and FourPhonon 1.3, with our own scripts for the force constants", "known_error": "In our tests near 300 K, some in PBEsol, crystals that were too anharmonic for this method or had imaginary modes came out at 0.3 to 4 times the measured value."}, "notes": ["The crystal is taken as perfectly ordered, and any mixing of its elements on one kind of site, as in a solid solution, would usually lower the conductivity, and greatly if their masses differ widely.", "An element's sites are numbered in the order in which the structure lists them.", "Wavevectors q are in the reciprocal axes of the conventional cell.", "The remaining notes are on the crystal's structure and ground state.", "The gap in r²SCAN+rVV10 is typically 20 to 30% too narrow, by our tests."], "caution": "Some of these results are doubtful; see the notes after them.", "values": {"conductivity_W_per_m_K": null}, "structure": {"cell": {"a": 8.269, "c": 5.285}, "sites": [["Li", "2a", 0, 0, -0.0043], ["H", "12d", 0.0597, 0.3049, 0.2399], ["As", "2b", "1/3", "2/3", 0.8844], ["O", "6c", 0.1115, 0.8885, 0.2461], ["F", "6c", 0.2338, 0.7662, 0.6971], ["F", "6c", 0.4328, 0.5672, 0.076]], "relaxed_in": "r²SCAN+rVV10", "starting_structure": "a calculated one from the Materials Project"}, "ground_state": {"method": "r²SCAN+rVV10", "program": "dft", "energy_above_hull_meV_per_atom": 0, "magnetic_order": "none"}, "notes_on_the_results": {"notes": ["The conductivity isn't settled, since at 300 K the calculated widths of its phonons are on average 97.1% of their frequencies, counting none as over 100%, and we trust this perturbation theory only up to 8%. Without four-phonon scattering, whose calculated rates are unsure once they are so high, the mean width would be 8.7%. The fitted force constants give no imaginary phonon.", "Much of the heat would pass by tunnelling between modes, which this method overestimates in a crystal of weakly bound layers, chains or molecules. The solution itself came to 3.00 W/(m K), as a mean over directions. That and the figures below may be far off, and count as no values. In our tests, crystals that were too anharmonic mostly came out at 0.4 to 0.9 times their measured conductivities, but CuI at 4 times. The force constants were fitted to the forces in 44 randomly displaced supercells, with Born charges found by perturbation theory with r²SCAN.", "By direction, the solution came to 4.10 W/(m K) in the plane of a and b, and 0.81 along c. The lowest isn't settled, since much of it is tunnelling between modes, which this method overestimates across weakly bound layers or chains. The middle principal value, 4.10, may be too high, since 100% of it is tunnelling between modes, which this method overestimates across weakly bound chains or molecules.", "The heat capacity is 2.89 MJ/(m³ K). In displacements as large as classical thermal motion's, the cubic forces are 17% of the harmonic ones. The strongest bonds set that figure, which says little of a loosely held atom. Over all the modes, most of which carry little heat, the phonons' widths are on average 97.1% of their frequencies, and would be 8.7% without four-phonon scattering. Four-phonon collisions make 83% of the scattering of those that carry the heat.", "Half of the heat is carried by phonons below 26 cm⁻¹, and nine tenths below 350, in a spectrum that reaches 3809 and whose widest gap runs from 1675 to 3729. Half is carried by free paths of over 0.93 nm, in modes that hold 0.16% of the heat capacity. Half is carried by phonons that are faster than 1.9 km/s, and half by those that live longer than 0.58 ps. These medians follow whichever modes still carry the heat, so more scattering can raise them.", "By frequency, in steps of 50 cm⁻¹ from zero, the shares of the heat are 77, 5, 1, 4, 1, 1, 0, 2, 1 and 3%, with 4% above 500. By branch, counted from the lowest at each wavevector, the first 6 carry 31, 10, 34, 0, 1 and 1%, and the other 96 together 22%.", "These are the 8 modes with the largest shares of the heat on this mesh of 175 wavevectors, each with its number of equivalent wavevectors, its frequency, speed and lifetime, and their joint share: branch 3 at q = (0, 0, 1/7), ×2, 27 cm⁻¹, 2.2 km/s, 3.3 ps, 32.1%; branch 1 at q = (1/5, 0, 0), ×6, 18 cm⁻¹, 1.8 km/s, 0.49 ps, 9.1%; branch 1 at q = (2/5, 0, 0), ×6, 33 cm⁻¹, 1.2 km/s, 1.3 ps, 7.1%; branch 1 at q = (1/5, 1/5, 0), ×6, 29 cm⁻¹, 1.4 km/s, 0.67 ps, 5.5%; branch 1 at q = (0, 0, 1/7), ×2, 17 cm⁻¹, 1.8 km/s, 0.71 ps, 4.5%; branch 2 at q = (0, 0, 1/7), ×2, 17 cm⁻¹, 1.8 km/s, 0.71 ps, 4.5%; branch 2 at q = (1/5, 0, 1/7), ×12, 27 cm⁻¹, 1.9 km/s, 0.12 ps, 4.3%; branch 1 at q = (1/5, 0, 1/7), ×12, 24 cm⁻¹, 1.4 km/s, 0.23 ps, 4.2%. The modes nearest Γ also stand for the longer waves that the mesh misses, so their shares, and those of the lowest frequencies, depend on the mesh. The four-phonon rates are sampled at random, so the lifetime and share of a mode that is scattered mostly that way can be far off.", "It would be 20% higher without four-phonon scattering, the same with one isotope of each element, and the same by relaxation times. Tunnelling between modes gives 100% of it, or 3.0 W/(m K), which is left out of the shares of the heat above. In grains of 100 nm, whose walls scatter every phonon, it is 3.00 W/(m K), or 100% as much. That includes 3.0 W/(m K) of tunnelling, which was calculated again with the walls' scattering added to the modes' widths. Of the heat in those grains, tunnelling aside, half is carried below 27 cm⁻¹ and nine tenths below 351, and the lowest three branches carry 75%. Tunnelling isn't calculated again for the mean values without four-phonon scattering and with one isotope of each element, but is held at 3.0 W/(m K).", "By the fitted force constants, the lowest optical mode at Γ is 44 cm⁻¹, with 93% of its kinetic energy on F (47% on F2 and 46% on F1); and the lowest mode of the waves that double the cell, at L, is 35 cm⁻¹, moving the atoms mostly along c, with 58% of its kinetic energy on F (30% on F2 and 28% on F1) and 39% on As. Under 40 cm⁻¹ the fit can be off by tens of cm⁻¹, and can hide a weak instability. A mode can be low because its atoms are heavy, so these shares needn't show which atom is held most loosely.", "At 300 K its phonons are strongly damped. Heat then also shifts their frequencies, which is left out, and can change the value by a third or more. The widths and the four-phonon share may be too high, and the conductivity too low, since the crystal has stiff bonds, with phonons up to 3809 cm⁻¹, and where such bonds swing, as in a molecular ion, this method can overstate four-phonon scattering. Hydrogen's zero-point motion is large, and its effect on the force constants is left out. In our test, r²SCAN gave LiH 1.5 times its measured conductivity, and NaH 3 times a pressed pellet's.", "A separate calculation of its harmonic spectrum, by frozen waves, found no imaginary mode at its own wavevectors."]}, "run_times": {"this_property": ["Drawing of randomly displaced supercells: 3 s on 4 vCPUs (AMD EPYC).", "r²SCAN+rVV10 single point, 48 runs: from 5 s (102 atoms, 4 k-points) to 29 s (170 atoms, 2×2×2 k-mesh) on 16 vCPUs (AMD EPYC), summing to 11 min.", "r²SCAN DFPT permittivity and Born charges with their ground state (34 atoms, 45 k-points, further k-points of its own for the field's response): 27 s on 16 vCPUs (AMD EPYC).", "phono3py and FourPhonon, phonon Boltzmann transport with three-phonon scattering and randomly sampled four-phonon processes, after a fit of force constants to given forces (34 atoms, 175 three-phonon q-points): 4.8 min on 16 vCPUs (AMD EPYC).", "Together these used 4.3 vCPU-hours."]}}